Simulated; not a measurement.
{"formula": "Y4ZnTe3", "space_group": "Cmmm", "property": "band gap", "method": {"name": "HSE06, without phonons or spin–orbit coupling, but for the values that name the coupling", "program": "dft", "known_error": "In our tests HSE06 closed several narrow gaps, of up to 0.3 eV, and an optical one of 0.75 eV. A zero can also be false where the real crystal has a lower symmetry."}, "notes": ["The calculation keeps the crystal's symmetry, so it could miss a gap that needs orbitals or charges to order, or atoms to pair."], "values": {"band_gap_eV": 0.0, "band_gap_with_spin_orbit_eV": 0.0}, "structure": {"cell": {"a": 8.854, "b": 12.197, "c": 4.176}, "sites": [["Y", "4g", 0.2705, 0, 0], ["Y", "4j", 0, 0.2645, 0.5], ["Zn", "2c", 0.5, 0, 0.5], ["Te", "2d", 0, 0, 0.5], ["Te", "4e", 0.25, 0.25, 0]], "relaxed_in": "r²SCAN+rVV10", "starting_structure": "a calculated one from the Alexandria database"}, "ground_state": {"method": "r²SCAN+rVV10", "program": "dft", "energy_above_hull_meV_per_atom": 27, "band_gap_eV": 0.0, "band_gap_with_spin_orbit_eV": 0.0, "magnetic_order": "none"}, "notes_on_the_results": {"notes": ["When HSE06 is made self-consistent with spin–orbit coupling, there is still no gap."]}, "run_times": {"this_property": ["HSE06 single point with band energies (8 atoms, 105 k-points, bands at 14 k-points): 3.7 min on 16 vCPUs (AMD EPYC).", "r²SCAN+SOC single point with band energies (8 atoms, 120 k-points, with a search for the band edges over many further k-points): 32 s on 16 vCPUs (AMD EPYC).", "HSE06+SOC single point with band energies (8 atoms, 105 k-points, bands at 4 k-points): 9.5 min on 32 vCPUs (AMD EPYC).", "r²SCAN single point, 2 runs (8 atoms): 7 s (54 k-points) and 20 s (384 k-points) on 4 vCPUs (AMD EPYC).", "r²SCAN single point with band energies (8 atoms, 224 k-points, bands at 183 k-points): 9 s on 16 vCPUs (AMD EPYC).", "Together these used 6.3 vCPU-hours."]}}